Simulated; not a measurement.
{"formula": "Sr2AuSi3", "space_group": "Fmmm", "property": "Mössbauer parameters", "of": {"nucleus": "197Au"}, "method": {"name": "r²SCAN", "program": "dft", "known_error": "Those of linear gold(I) were 11 to 38% too small, and those of square-planar gold(III) up to 1.9 mm/s off, most of all where the measured one is near zero."}, "notes": ["Spin–orbit coupling is left out, which can move the gradients at and beside Au. In our tests it moved some heavy elements' by next to nothing, and Bi's in Bi₂Se₃ by over half.", "The line was fitted to shifts from −1.47 to +2.45 mm/s, so one outside that range may be further off."], "structure": {"cell": {"a": 8.367, "b": 9.34, "c": 14.479}, "sites": [["Sr", "8f", 0.25, 0.25, 0.25], ["Sr", "8h", 0, 0.2482, 0], ["Au", "8i", 0, 0, 0.3337], ["Si", "8i", 0, 0, 0.1634], ["Si", "16n", 0.2456, 0, 0.0816]], "relaxed_in": "r²SCAN", "starting_structure": "a calculated one, made by putting other elements into a structure from the Materials Project or the Crystallography Open Database and relaxing it with the learned potential PET-OMat"}, "values": {"sites": {"Au": {"isomer_shift_mm_per_s": null, "quadrupole_splitting_mm_per_s": 4.3, "Vzz_1e21_V_per_m2": 40.5, "asymmetry": 0.03, "Vzz_axis": "along b"}}}, "ground_state": {"method": "r²SCAN", "program": "dft", "energy_above_hull_meV_per_atom": 0, "magnetic_order": "none"}, "notes_on_the_results": {"notes": ["The parameters are for atoms at rest. Velocities are for the γ ray of 77.3 keV. The splitting has the sign of eQVzz, for the ground level's tabulated quadrupole moment Q of +547 mb (Stone, IAEA, INDC(NDS)-0833, 2021).", "At Au the isomer shift comes out as +3.96 mm/s.", "By Löwdin's projections in the DFT code, Au's d orbitals hold 9.57 electrons, and dxy + dx²−y² − (dxz + dyz)/2 − dz² is −0.07, with z along the axis of Vzz. These counts move charge from anions to cations, so they compare only between sites with like neighbours, and to about 0.03 electron. A positive imbalance makes Vzz more positive, but uneven p orbitals, which aren't counted, often outweigh it.", "The isomer shift is against a source in Pt, from the density at the nucleus by a straight line that is fitted to the measured shifts of 12 sites. It misses those by nearly a fifth of their range, so the shift isn't given as a value."]}, "run_times": {"this_property": ["r²SCAN single point with electric field gradients (12 atoms, 720 k-points): 1.8 min on 4 vCPUs (Intel Xeon).", "r²SCAN single point with electric field gradients on a coarser k-mesh as a check (12 atoms, 360 k-points): 26 s on 4 vCPUs (Intel Xeon).", "r²SCAN single point (12 atoms, 360 k-points): 11 s on 16 vCPUs (AMD EPYC).", "Together these used 12 vCPU-minutes."]}}